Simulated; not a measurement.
{"formula": "Cr4Si4O13", "space_group": "P-1", "property": "electric field gradients and quadrupole couplings", "method": {"name": "r²SCAN+U (U = 1 eV on Cr)", "program": "dft", "known_error": "In our tests on 74 crystals, none a known magnet or with a U, 83 quadrupole couplings lay typically 10% from the measured ones, but small ones can be far off, and in four salts with nearly degenerate d orbitals Fe's Mössbauer splittings were mostly 1.6 to 3 times too large."}, "notes": ["The gradients are for atoms at rest. Vzz is the tensor's principal value of largest size. A coupling is the size of eQVzz/h, for the isotope's tabulated quadrupole moment Q (Stone, IAEA, INDC(NDS)-0833, 2021). A site's number counts its element's sites in the structure's order.", "The gradients are those of the magnetic state, whose order, uneven filling of the orbitals or slight distortion can give a site a gradient or an asymmetry that the structure's symmetry forbids. Where it makes a site's atoms differ, the largest is given. An NQR line leaves out the hyperfine field of that order, which would split it.", "The remaining notes are on the crystal's structure and ground state.", "In our tests on oxides, the gap in r²SCAN with a U missed measured ones by 0.5 eV on average, and was about as often too wide as too narrow.", "r²SCAN+U can choose the wrong magnetic order, or give one to a crystal that really has none."], "caution": "Some of these results are doubtful; see the notes after them.", "structure": {"cell": {"a": 7.014, "b": 7.573, "c": 9.725, "alpha": 69.29, "beta": 78.86, "gamma": 75.91}, "sites": [["Cr", "2i", 0.0816, 0.0185, 0.1331], ["Cr", "2i", 0.0824, 0.6926, 0.5015], ["Cr", "2i", 0.4153, 0.3089, 0.5194], ["Cr", "2i", 0.409, 0.9204, 0.8817], ["Si", "2i", 0.1231, 0.3581, 0.8089], ["Si", "2i", 0.2406, 0.3228, 0.2267], ["Si", "2i", 0.2262, 0.9292, 0.6619], ["Si", "2i", 0.4559, 0.6197, 0.1972], ["O", "2i", -0.0502, 0.5249, 0.8405], ["O", "2i", 0.0002, 0.0579, 0.6457], ["O", "2i", 0.0858, 0.1408, 0.9044], ["O", "2i", 0.159, 0.4095, 0.6283], ["O", "2i", 0.1781, 0.8192, 0.8408], ["O", "2i", 0.2198, 0.2742, 0.406], ["O", "2i", 0.2807, 0.1466, 0.1622], ["O", "2i", 0.3103, 0.7862, 0.5652], ["O", "2i", 0.318, 0.3687, 0.8648], ["O", "2i", 0.3272, 0.8202, 0.1044], ["O", "2i", 0.4263, 0.4334, 0.1645], ["O", "2i", 0.4154, 0.5879, 0.3763], ["O", "2i", 0.3939, 0.0501, 0.6599]], "relaxed_in": "r²SCAN+U (U = 1 eV on Cr)", "starting_structure": "a calculated one from the Materials Project"}, "values": {"sites": {"Cr1": {"Vzz_1e21_V_per_m2": 2.81, "asymmetry": 0.93, "isotope": "53Cr", "quadrupole_coupling_size_MHz": 10.2, "highest_NQR_line_MHz": 5.77}, "Cr2": {"Vzz_1e21_V_per_m2": 2.71, "asymmetry": 0.72, "isotope": "53Cr", "quadrupole_coupling_size_MHz": 9.84, "highest_NQR_line_MHz": 5.33}, "Cr3": {"Vzz_1e21_V_per_m2": 3.17, "asymmetry": 0.31, "isotope": "53Cr", "quadrupole_coupling_size_MHz": 11.5, "highest_NQR_line_MHz": 5.84}, "Cr4": {"Vzz_1e21_V_per_m2": 3.11, "asymmetry": 0.36, "isotope": "53Cr", "quadrupole_coupling_size_MHz": 11.3, "highest_NQR_line_MHz": 5.76}, "Si1": {"Vzz_1e21_V_per_m2": 1.46, "asymmetry": 0.88}, "Si2": {"Vzz_1e21_V_per_m2": -2.47, "asymmetry": 0.61}, "Si3": {"Vzz_1e21_V_per_m2": -2.91, "asymmetry": 0.55}, "Si4": {"Vzz_1e21_V_per_m2": -1.05, "asymmetry": 0.41}, "O1": {"Vzz_1e21_V_per_m2": 8.29, "asymmetry": 0.16, "Vzz_axis": "at 20° to its shortest bond (to Si)", "isotope": "17O", "quadrupole_coupling_size_MHz": 5.13, "highest_NQR_line_MHz": 1.53}, "O2": {"Vzz_1e21_V_per_m2": -6.21, "asymmetry": 0.54, "Vzz_axis": "at 77° to its shortest bond (to Si)", "isotope": "17O", "quadrupole_coupling_size_MHz": 3.84, "highest_NQR_line_MHz": 1.1}, "O3": {"Vzz_1e21_V_per_m2": -5.81, "asymmetry": 0.79, "Vzz_axis": "at 87° to its shortest bond (to Si)", "isotope": "17O", "quadrupole_coupling_size_MHz": 3.6, "highest_NQR_line_MHz": 0.986}, "O4": {"Vzz_1e21_V_per_m2": -4.89, "asymmetry": 0.96, "Vzz_axis": "at 75° to its shortest bond (to Si)", "isotope": "17O", "quadrupole_coupling_size_MHz": 3.03, "highest_NQR_line_MHz": 0.806}, "O5": {"Vzz_1e21_V_per_m2": 4.46, "asymmetry": 0.99, "isotope": "17O", "quadrupole_coupling_size_MHz": 2.76, "highest_NQR_line_MHz": 0.732}, "O6": {"Vzz_1e21_V_per_m2": -6.48, "asymmetry": 0.83, "Vzz_axis": "at 80° to its shortest bond (to Si)", "isotope": "17O", "quadrupole_coupling_size_MHz": 4.01, "highest_NQR_line_MHz": 1.09}, "O7": {"Vzz_1e21_V_per_m2": -7.86, "asymmetry": 0.41, "Vzz_axis": "at 84° to its shortest bond (to Si)", "isotope": "17O", "quadrupole_coupling_size_MHz": 4.87, "highest_NQR_line_MHz": 1.42}, "O8": {"Vzz_1e21_V_per_m2": -6.47, "asymmetry": 0.81, "Vzz_axis": "at 87° to its shortest bond (to Si)", "isotope": "17O", "quadrupole_coupling_size_MHz": 4.0, "highest_NQR_line_MHz": 1.09}, "O9": {"Vzz_1e21_V_per_m2": 7.76, "asymmetry": 0.39, "Vzz_axis": "along a", "isotope": "17O", "quadrupole_coupling_size_MHz": 4.8, "highest_NQR_line_MHz": 1.4}, "O10": {"Vzz_1e21_V_per_m2": -6.42, "asymmetry": 0.64, "Vzz_axis": "at 87° to its shortest bond (to Si)", "isotope": "17O", "quadrupole_coupling_size_MHz": 3.97, "highest_NQR_line_MHz": 1.12}, "O11": {"Vzz_1e21_V_per_m2": 7.57, "asymmetry": 0.54, "Vzz_axis": "at 16° to its shortest bond (to Si)", "isotope": "17O", "quadrupole_coupling_size_MHz": 4.68, "highest_NQR_line_MHz": 1.34}, "O12": {"Vzz_1e21_V_per_m2": -4.54, "asymmetry": 0.68, "Vzz_axis": "at 78° to its shortest bond (to Si)", "isotope": "17O", "quadrupole_coupling_size_MHz": 2.81, "highest_NQR_line_MHz": 0.784}, "O13": {"Vzz_1e21_V_per_m2": -7.29, "asymmetry": 0.51, "Vzz_axis": "at 80° to its shortest bond (to Si)", "isotope": "17O", "quadrupole_coupling_size_MHz": 4.51, "highest_NQR_line_MHz": 1.29}}}, "ground_state": {"method": "r²SCAN+U", "program": "dft", "energy_above_hull_meV_per_atom": 110, "magnetic_order": "antiferromagnetic"}, "notes_on_the_results": {"notes": ["By Löwdin's projections, O1's p orbital along the axis of Vzz holds 1.60 electrons, and the two across it 1.80 each on average; O7's p orbital along the axis of Vzz holds 1.83 electrons, and the two across it 1.66 each on average; O9's p orbital along the axis of Vzz holds 1.61 electrons, and the two across it 1.80 each on average. These counts move charge from anions to cations, so they compare only between sites with like neighbours, and to about 0.03 electron. In our tests such counts followed large changes of a gradient, but not always those of about 10%.", "Where the asymmetry is near 1, Vzz's sign and axis say little.", "The remaining notes are on the crystal's structure and ground state.", "The crystal's relaxation moved far from the starting structure.", "The lowest calculated mixture of competing phases rests on the fitted energy of Cr, with which that metal's compounds are usually off by 0.1 eV for each of its atoms, and seldom by over 0.3. Alloys and other metal-rich compounds of Cr are left out in r²SCAN+U, and one of them might lower the mixture.", "The electrons with a U may settle in several states, and this is the lowest that a search found in this cell."]}, "run_times": {"this_property": ["r²SCAN+U single point with electric field gradients (84 atoms, 48 k-points, spin-polarised): 7.3 min on 16 vCPUs (AMD EPYC).", "r²SCAN+U single point (84 atoms, 48 k-points, spin-polarised): 7.8 min on 16 vCPUs (AMD EPYC).", "Together these used 4.0 vCPU-hours."]}}